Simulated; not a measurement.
{"formula": "ThPuBr6", "space_group": "R-3", "property": "electric field gradients and quadrupole couplings", "method": {"name": "r²SCAN+U (U = 1 eV on Pu)", "program": "dft", "known_error": "In our tests on 74 crystals, none a known magnet or with a U, 83 quadrupole couplings lay typically 10% from the measured ones, but small ones can be far off, and in four salts with nearly degenerate d orbitals Fe's Mössbauer splittings were mostly 1.6 to 3 times too large."}, "notes": ["The gradients are for atoms at rest. Vzz is the tensor's principal value of largest size. A coupling is the size of eQVzz/h, for the isotope's tabulated quadrupole moment Q (Stone, IAEA, INDC(NDS)-0833, 2021).", "Spin–orbit coupling is left out, which can move the gradients at and beside Th and Pu. In our tests it moved some heavy elements' by next to nothing, and Bi's in Bi₂Se₃ by over half.", "We haven't compared a gradient at Th with measurement, so the known error doesn't cover it.", "The gradients are those of the magnetic state, whose order, uneven filling of the orbitals or slight distortion can give a site a gradient or an asymmetry that the structure's symmetry forbids. Where it makes a site's atoms differ, the largest is given. An NQR line leaves out the hyperfine field of that order, which would split it.", "The remaining notes are on the crystal's structure and ground state.", "The ground state's two gaps alone don't show whether spin–orbit coupling has inverted the bands.", "With spin–orbit coupling a gap in r²SCAN+U is usually too narrow, unless the bands are inverted, so it needn't be nearer the real one than the gap without.", "r²SCAN+U can choose the wrong magnetic order, or give one to a crystal that really has none."], "caution": "The crystal's structure or ground state is in some doubt; see the notes after the results.", "structure": {"cell": {"a": 7.179, "c": 20.151}, "sites": [["Th", "3a", 0, 0, 0], ["Pu", "3b", 0, 0, 0.5], ["Br", "18f", -0.0126, 0.3194, 0.0814]], "relaxed_in": "r²SCAN+U (U = 1 eV on Pu)", "starting_structure": "a calculated one from the Alexandria database"}, "values": {"sites": {"Th": {"Vzz_1e21_V_per_m2": -1.05, "asymmetry": 0.0, "isotope": "229Th", "quadrupole_coupling_size_MHz": 79.1, "highest_NQR_line_MHz": 23.7}, "Pu": {"Vzz_1e21_V_per_m2": null}, "Br": {"Vzz_1e21_V_per_m2": 11.0, "asymmetry": 0.38, "Vzz_axis": "at 20° to its shortest bond (to Th)", "isotope": "79Br", "quadrupole_coupling_size_MHz": 81.9, "highest_NQR_line_MHz": 41.9}}}, "ground_state": {"method": "r²SCAN+U", "program": "dft", "energy_above_hull_meV_per_atom": 30, "magnetic_order": "ferromagnetic"}, "notes_on_the_results": {"notes": ["In 10²¹ V/m², Vzz comes out as +1.82 (asymmetry 0.00) at Pu. That isn't given as a value, since the f shell may be partly filled, and this calculation can't be relied on for which of its orbitals are filled.", "By Löwdin's projections, Br's p orbital along the axis of Vzz holds 1.69 electrons, and the two across it 1.82 each on average. These counts move charge from anions to cations, so they compare only between sites with like neighbours, and to about 0.03 electron. In our tests an imbalance of under 0.2 electron followed the gradient poorly.", "The remaining notes are on the crystal's structure and ground state.", "The ground state's moments on plutonium are the spins alone, without the orbital moments that spin–orbit coupling brings. The real moments on plutonium, and their order, may be quite different, or they may vanish.", "The spins lie 7.2 Å or more apart and hardly couple, so they would be paramagnetic at all but the lowest temperatures.", "The electrons with a U may settle in several states, and this is the lowest that a search found in this cell."]}, "run_times": {"this_property": ["r²SCAN+U single point with electric field gradients (8 atoms, 200 k-points, spin-polarised): 21 s on 16 vCPUs (Intel Xeon).", "r²SCAN+U single point (8 atoms, 200 k-points, spin-polarised): 28 s on 16 vCPUs (Intel Xeon).", "Together these used 13 vCPU-minutes."]}}